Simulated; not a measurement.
{"material": "amorphous Al₅₂B₄₈ oxynitride with 49% N", "family": "silicate glasses and oxynitrides", "design": {"base": "Al", "second": "B", "second_percent": 48, "third": null, "third_percent": 0, "fourth": null, "fourth_percent": 0, "nitrogen": 49}, "nominal_atomic_percent": {"Al": 23.58, "B": 21.77, "N": 26.78, "O": 27.87}, "method": "One cell of this glass, which learned potentials quenched from the melt and DFT then relaxed. One cell's values scatter about the glass's. Springs kept the hot anions from pairing. So fast a quench leaves more disorder than a real glass has, and the composition may really crystallise or unmix. VASP then calculated the cells in r²SCAN+rVV10 at one k-point, without spin. A cell counts as relaxed if no force is over 0.15 eV/Å. A learned potential proposes how the ions follow a strain or a field, and directions in which it slides are pinned. That can leave one cell's modulus a fifth too high. The moduli are Voigt's averages, an upper bound. Neighbours are counted within 1.32 times the cation's usual distance to its three nearest anions, and their means are over the cations. The mean bond length averages each kind of bond's median. The formation energy is from the elements' crystals and molecules, whose runs had their own cutoff and k-meshes, with no correction. The electrons' responses are plain r²SCAN's. The spectrum is of independent electrons on a finer mesh, with the empty bands raised by HSE06's shift. Tauc's line is fitted where α is 30,000 to 200,000 per cm, and no gap is given where it ends well below the cells' lowest transitions. The index is at 633 nm, from ε∞ in a finite field, with that spectrum's dispersion.", "check_against_measurements": {"summary": "Against measurements on dense films and bulk glasses of oxides and oxynitrides, this method's mean error, and its root-mean-square error in a change, were: density 1% low and 5% (45 cases); Young's modulus 18% low and 21% (29 cases); index 1% high and 3% (34 cases); dielectric constant κ 3% low and 37% (76 cases); Tauc gap 13% low and 23% (31 cases, and 1 with no value). Over amorphous materials of all sorts, they were 1% high and 2% for 50 bond lengths, and 1% high and 13% for 53 coordination numbers. No formation energy or thermal conductivity was compared.", "properties": {"density": {"bar": "met", "least_change_taken_as_resolved": "12%"}, "Young's modulus": {"bar": "missed, with an error in a change of 21% (23% among films), against a bar of 11% and 64% for predicting no change", "least_change_taken_as_resolved": "26%"}, "refractive index": {"bar": "missed, with an error in a change of 4.1% among films, against a bar of 3.5% and 19% for predicting no change", "least_change_taken_as_resolved": "7%"}, "dielectric constant κ": {"bar": "missed, with an error in a change of 37% (45% among films), against a bar of 15% and 90% for predicting no change", "least_change_taken_as_resolved": "45%"}, "Tauc gap": {"bar": "missed, with an error in a change of 23%, against a bar of 9% and 39% for predicting no change", "least_change_taken_as_resolved": "26%"}, "mean bond length": {"bar": "missed, with an error in a change of 2.7% among films, against a bar of 2% and 22% for predicting no change", "least_change_taken_as_resolved": "4%"}, "mean coordination number": {"bar": "missed, with an error in a change of 13% (15% among films), against a bar of 10% and 69% for predicting no change", "least_change_taken_as_resolved": "17%"}}}, "atoms_in_the_cell": {"Al": 23, "B": 21, "N": 26, "O": 27}, "density_g_per_cm3": 2.647, "youngs_modulus_gpa": 137.876, "mean_coordination": 3.705, "mean_bond_length_angstrom": 1.69, "formation_energy_ev_per_atom": -1.989, "static_dielectric_constant": 7.578, "refractive_index": 1.798, "tauc_gap_ev": 4.607, "bulk_modulus_gpa": 107.294, "shear_modulus_gpa": 53.614, "electronic_dielectric_constant": 3.157, "hse06_gap_between_levels_at_gamma_ev": 4.451, "failures": [], "structure_from_the_learned_potential": {"cubic_cell_side_angstrom": 10.107, "positions_angstrom": {"Al": [[7.567, 6.807, 6.539], [3.242, 7.216, 3.734], [3.416, 0.169, 5.579], [7.697, 0.507, 9.374], [5.413, 1.026, 7.305], [8.239, 1.236, 6.339], [8.233, 7.243, 3.585], [5.787, 5.403, 4.622], [7.819, 4.986, 9.473], [4.089, 9.036, 8.285], [1.895, 8.269, 0.562], [9.518, 7.657, 8.697], [0.757, 5.537, 0.012], [9.102, 2.612, 3.571], [5.789, 6.489, 1.75], [9.391, 8.699, 0.901], [1.857, 7.787, 6.263], [6.792, 7.991, 9.006], [7.425, 0.1, 2.422], [9.224, 2.826, 0.609], [4.503, 3.699, 2.593], [8.379, 4.134, 6.208], [3.128, 5.998, 8.46]], "B": [[8.365, 5.069, 2.076], [6.473, 2.274, 0.794], [2.525, 9.416, 3.022], [3.839, 3.35, 7.54], [1.224, 0.985, 1.552], [0.879, 4.185, 5.202], [3.162, 5.496, 1.167], [4.225, 7.564, 0.113], [0.428, 0.675, 9.424], [1.806, 3.369, 1.605], [4.64, 7.089, 6.422], [0.755, 9.736, 7.067], [1.935, 3.596, 3.883], [4.797, 8.976, 3.295], [7.323, 2.814, 8.506], [8.573, 9.155, 5.624], [4.423, 2.758, 5.232], [2.841, 1.725, 3.379], [0.692, 5.12, 7.323], [2.485, 1.283, 7.948], [6.252, 9.956, 4.835]], "N": [[8.038, 6.563, 8.318], [2.151, 0.651, 2.667], [4.249, 5.413, 2.111], [4.8, 2.743, 6.613], [7.12, 3.167, 9.87], [8.378, 8.942, 9.459], [3.132, 6.599, 0.177], [5.986, 9.701, 3.475], [3.525, 9.137, 4.06], [3.504, 7.489, 7.271], [0.312, 7.319, 0.214], [7.567, 10.068, 5.314], [8.586, 7.762, 5.343], [3.599, 0.483, 7.532], [2.744, 3.078, 2.764], [3.542, 1.756, 4.619], [1.163, 0.628, 8.166], [0.853, 2.361, 1.281], [0.798, 10.018, 0.588], [6.936, 0.924, 0.844], [5.587, 7.277, 0.059], [7.189, 1.528, 7.844], [0.038, 4.651, 6.255], [1.983, 4.66, 1.047], [1.326, 5.649, 8.315], [0.55, 3.373, 4.076]], "O": [[6.602, 6.385, 3.396], [5.045, 3.764, 4.335], [7.444, 5.585, 1.123], [0.623, 8.274, 7.518], [9.515, 10.027, 6.468], [4.027, 4.62, 7.981], [3.542, 8.829, 9.964], [5.551, 2.782, 1.652], [2.117, 8.274, 2.349], [1.736, 9.582, 5.985], [9.481, 4.454, 9.971], [1.877, 6.952, 4.786], [7.882, 3.887, 7.843], [2.694, 2.652, 8.033], [7.216, 5.28, 5.653], [4.495, 6.517, 5.146], [8.361, 8.579, 2.335], [9.359, 1.441, 9.51], [5.274, 0.033, 5.79], [8.766, 1.093, 2.924], [2.284, 4.333, 5.025], [5.896, 7.277, 6.878], [5.818, 9.431, 8.396], [9.074, 5.853, 2.898], [8.377, 2.664, 5.289], [8.516, 3.661, 2.185], [4.678, 7.831, 2.552]]}}, "structure_relaxed_by_dft": {"cubic_cell_side_angstrom": 10.103, "positions_angstrom": {"Al": [[7.56, 6.799, 6.534], [3.242, 7.202, 3.721], [3.416, 0.174, 5.582], [7.683, 0.501, 9.362], [5.415, 1.022, 7.295], [8.244, 1.234, 6.333], [8.236, 7.242, 3.576], [5.789, 5.401, 4.612], [7.805, 4.989, 9.461], [4.1, 9.039, 8.279], [1.896, 8.261, 0.562], [9.522, 7.644, 8.691], [0.75, 5.537, 0.016], [9.108, 2.6, 3.564], [5.789, 6.487, 1.75], [9.391, 8.705, 0.895], [1.846, 7.793, 6.249], [6.802, 7.988, 9.006], [7.413, 0.099, 2.406], [9.227, 2.837, 0.596], [4.502, 3.698, 2.597], [8.372, 4.122, 6.2], [3.124, 6.011, 8.458]], "B": [[8.356, 5.059, 2.075], [6.462, 2.267, 0.794], [2.52, 9.404, 3.026], [3.845, 3.363, 7.552], [1.223, 0.979, 1.552], [0.886, 4.163, 5.215], [3.154, 5.501, 1.18], [4.227, 7.577, 0.128], [0.422, 0.687, 9.433], [1.806, 3.365, 1.602], [4.634, 7.086, 6.411], [0.755, 9.753, 7.072], [1.95, 3.576, 3.894], [4.794, 8.977, 3.293], [7.313, 2.816, 8.499], [8.568, 9.149, 5.61], [4.418, 2.761, 5.233], [2.85, 1.718, 3.371], [0.691, 5.094, 7.336], [2.49, 1.289, 7.962], [6.245, 9.951, 4.83]], "N": [[8.029, 6.562, 8.316], [2.154, 0.645, 2.666], [4.237, 5.422, 2.133], [4.789, 2.755, 6.613], [7.115, 3.166, 9.865], [8.388, 8.944, 9.442], [3.135, 6.605, 0.183], [5.979, 9.712, 3.465], [3.522, 9.131, 4.066], [3.5, 7.493, 7.262], [0.314, 7.318, 0.217], [7.559, 10.06, 5.312], [8.587, 7.754, 5.341], [3.602, 0.49, 7.533], [2.745, 3.074, 2.756], [3.535, 1.759, 4.619], [1.167, 0.637, 8.175], [0.855, 2.356, 1.265], [0.794, 10.011, 0.591], [6.905, 0.912, 0.834], [5.59, 7.287, 0.067], [7.183, 1.53, 7.836], [0.039, 4.617, 6.267], [1.971, 4.666, 1.057], [1.324, 5.656, 8.313], [0.56, 3.358, 4.082]], "O": [[6.604, 6.388, 3.391], [5.057, 3.763, 4.328], [7.427, 5.575, 1.122], [0.623, 8.272, 7.512], [9.516, 10.039, 6.468], [4.034, 4.636, 7.996], [3.532, 8.837, 9.949], [5.544, 2.782, 1.656], [2.117, 8.26, 2.35], [1.742, 9.593, 5.984], [9.47, 4.465, 9.968], [1.874, 6.942, 4.781], [7.884, 3.892, 7.841], [2.706, 2.662, 8.067], [7.212, 5.273, 5.648], [4.492, 6.515, 5.126], [8.351, 8.57, 2.321], [9.342, 1.447, 9.508], [5.264, 0.023, 5.788], [8.761, 1.079, 2.917], [2.299, 4.308, 5.051], [5.894, 7.274, 6.864], [5.831, 9.432, 8.388], [9.073, 5.848, 2.89], [8.369, 2.656, 5.272], [8.514, 3.646, 2.179], [4.681, 7.832, 2.545]]}}, "run_times": ["melt and quench on the learned potential PET-MAD-S 1.6 (with VASP's single points, to correct its pressure), 6 runs (97 atoms): 5,882 to 7,537 s each on 4 vCPUs (AMD EPYC).", "r²SCAN+rVV10 relaxation in VASP, 6 runs (97 atoms): 179 to 412 s each on 16 vCPUs (AMD EPYC, Intel Xeon).", "r²SCAN response to a field in VASP, 4 runs (97 atoms): 398 to 866 s each on 16 vCPUs (AMD EPYC, Intel Xeon).", "r²SCAN+rVV10 force constants in VASP, 4 runs (97 atoms): 290 to 599 s each on 16 vCPUs (AMD EPYC, Intel Xeon).", "r²SCAN+rVV10 elastic constants in VASP, 6 runs (97 atoms): 483 to 672 s each on 16 vCPUs (AMD EPYC, Intel Xeon).", "HSE06 levels in VASP, 4 runs (97 atoms): 75 to 105 s each on 16 vCPUs (AMD EPYC, Intel Xeon).", "r²SCAN optical spectrum in VASP, 4 runs (97 atoms): 196 to 360 s each on 16 vCPUs (AMD EPYC, Intel Xeon)."]}